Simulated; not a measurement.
{"material": "amorphous Si₅₂Al₃₀B₁₀Ba₈ oxide", "family": "silicate glasses and oxynitrides", "design": {"base": "Si", "second": "Ba", "second_percent": 8, "third": "B", "third_percent": 10, "fourth": "Al", "fourth_percent": 30, "nitrogen": 0}, "nominal_atomic_percent": {"Al": 11.03, "B": 3.68, "Ba": 2.94, "O": 63.24, "Si": 19.12}, "method": "One cell of this glass, which learned potentials quenched from the melt and DFT then relaxed. One cell's values scatter about the glass's. Springs kept the hot anions from pairing. So fast a quench leaves more disorder than a real glass has, and the composition may really crystallise or unmix. VASP then calculated the cells in r²SCAN+rVV10 at one k-point, without spin. A cell counts as relaxed if no force is over 0.15 eV/Å. A learned potential proposes how the ions follow a strain or a field, and directions in which it slides are pinned. That can leave one cell's modulus a fifth too high. The moduli are Voigt's averages, an upper bound. Neighbours are counted within 1.32 times the cation's usual distance to its three nearest anions, and their means are over the cations. The mean bond length averages each kind of bond's median. The formation energy is from the elements' crystals and molecules, whose runs had their own cutoff and k-meshes, with no correction. The electrons' responses are plain r²SCAN's. The spectrum is of independent electrons on a finer mesh, with the empty bands raised by HSE06's shift. Tauc's line is fitted where α is 30,000 to 200,000 per cm, and no gap is given where it ends well below the cells' lowest transitions. The index is at 633 nm, from ε∞ in a finite field, with that spectrum's dispersion.", "check_against_measurements": {"summary": "Against measurements on dense films and bulk glasses of oxides and oxynitrides, this method's mean error, and its root-mean-square error in a change, were: density 1% low and 5% (45 cases); Young's modulus 18% low and 21% (29 cases); index 1% high and 3% (34 cases); dielectric constant κ 3% low and 37% (76 cases); Tauc gap 13% low and 23% (31 cases, and 1 with no value). Over amorphous materials of all sorts, they were 1% high and 2% for 50 bond lengths, and 1% high and 13% for 53 coordination numbers. No formation energy or thermal conductivity was compared.", "properties": {"density": {"bar": "met", "least_change_taken_as_resolved": "12%"}, "Young's modulus": {"bar": "missed, with an error in a change of 21% (23% among films), against a bar of 11% and 64% for predicting no change", "least_change_taken_as_resolved": "26%"}, "refractive index": {"bar": "missed, with an error in a change of 4.1% among films, against a bar of 3.5% and 19% for predicting no change", "least_change_taken_as_resolved": "7%"}, "dielectric constant κ": {"bar": "missed, with an error in a change of 37% (45% among films), against a bar of 15% and 90% for predicting no change", "least_change_taken_as_resolved": "57%"}, "Tauc gap": {"bar": "missed, with an error in a change of 23%, against a bar of 9% and 39% for predicting no change", "least_change_taken_as_resolved": "26%"}, "mean bond length": {"bar": "missed, with an error in a change of 2.7% among films, against a bar of 2% and 22% for predicting no change", "least_change_taken_as_resolved": "4%"}, "mean coordination number": {"bar": "missed, with an error in a change of 13% (15% among films), against a bar of 10% and 69% for predicting no change", "least_change_taken_as_resolved": "17%"}}}, "atoms_in_the_cell": {"Al": 12, "B": 4, "Ba": 3, "O": 65, "Si": 19}, "density_g_per_cm3": 2.565, "youngs_modulus_gpa": 54.339, "mean_coordination": 4.026, "mean_bond_length_angstrom": 1.773, "formation_energy_ev_per_atom": -2.986, "static_dielectric_constant": 5.61, "refractive_index": 1.518, "tauc_gap_ev": 6.601, "bulk_modulus_gpa": 37.83, "shear_modulus_gpa": 21.553, "electronic_dielectric_constant": 2.274, "hse06_gap_between_levels_at_gamma_ev": 5.077, "failures": [], "structure_from_the_learned_potential": {"cubic_cell_side_angstrom": 11.527, "positions_angstrom": {"Al": [[2.238, 7.878, 2.224], [11.232, 6.493, 1.513], [8.629, 2.049, 2.386], [0.144, 1.127, 2.32], [6.424, 0.826, 7.47], [11.197, 3.334, 4.696], [5.457, 7.353, 6.643], [6.63, 3.972, 1.314], [1.276, 3.594, 2.245], [9.222, 10.715, 2.64], [5.462, 2.726, 10.014], [0.056, 2.787, 10.912]], "B": [[10.954, 0.345, 9.298], [7.275, 6.567, 4.33], [6.699, 1.322, 0.474], [7.873, 2.738, 8.992]], "Ba": [[8.506, 10.005, 10.441], [4.555, 10.152, 3.677], [11.427, 8.556, 7.971]], "O": [[8.939, 9.276, 7.804], [10.41, 4.125, 10.923], [1.317, 3.505, 9.924], [6.54, 5.558, 0.761], [0.676, 5.174, 2.06], [6.404, 2.652, 0.07], [1.705, 8.098, 6.348], [9.92, 4.001, 3.747], [2.931, 8.592, 10.59], [0.45, 8.172, 2.013], [9.666, 6.226, 2.209], [7.458, 10.301, 3.015], [7.801, 1.083, 1.169], [4.429, 1.845, 4.265], [6.745, 1.904, 8.956], [0.927, 9.86, 0.08], [8.1, 3.882, 5.719], [7.694, 1.31, 6.432], [10.086, 2.305, 5.862], [10.899, 1.328, 10.257], [2.713, 8.003, 3.834], [9.567, 9.779, 4.134], [3.051, 3.226, 5.968], [4.057, 1.953, 10.617], [4.663, 6.232, 7.66], [8.337, 3.752, 1.851], [2.954, 3.423, 2.565], [0.566, 2.374, 3.523], [4.077, 1.166, 1.764], [3.657, 6.092, 10.137], [5.552, 3.747, 5.958], [10.928, 6.752, 11.344], [0.641, 10.977, 2.387], [5.841, 0.324, 0.083], [7.705, 7.905, 11.418], [3.251, 11.151, 11.242], [6.335, 6.176, 9.814], [7.271, 9.879, 5.665], [4.968, 4.055, 9.093], [0.02, 5.703, 9.061], [7.543, 7.851, 4.082], [4.896, 1.337, 6.796], [0.79, 4.41, 5.376], [10.015, 9.909, 1.287], [9.055, 6.066, 9.566], [7.655, 5.493, 3.618], [5.576, 3.332, 2.485], [2.05, 4.877, 7.674], [9.005, 2.533, 8.324], [8.016, 1.894, 3.965], [2.983, 5.892, 5.409], [6.5, 6.201, 5.481], [7.272, 5.241, 7.637], [3.021, 9.379, 1.611], [10.986, 0.796, 7.922], [7.669, 3.861, 9.756], [4.35, 8.194, 5.64], [9.932, 0.872, 2.499], [11.383, 3.453, 7.755], [6.743, 10.777, 8.078], [6.569, 8.218, 7.564], [2.722, 6.756, 1.003], [10.865, 10.576, 9.508], [0.593, 2.353, 1.05], [5.085, 7.647, 0.143]], "Si": [[7.681, 5.384, 9.174], [4.475, 2.512, 5.78], [4.232, 2.512, 2.759], [6.512, 6.926, 11.461], [10.483, 5.615, 10.322], [7.463, 9.526, 7.294], [8.006, 9.427, 4.3], [6.808, 4.686, 6.191], [8.387, 2.303, 5.434], [0.087, 9.743, 1.466], [2.22, 4.63, 6.069], [4.769, 5.617, 9.097], [4.232, 0.797, 0.163], [2.82, 7.542, 5.394], [3.563, 7.24, 11.267], [2.541, 9.777, 0.104], [10.406, 2.227, 7.551], [9.009, 4.959, 2.854], [0.886, 4.366, 8.655]]}}, "structure_relaxed_by_dft": {"cubic_cell_side_angstrom": 11.505, "positions_angstrom": {"Al": [[2.222, 7.874, 2.229], [11.207, 6.488, 1.505], [8.6, 2.032, 2.372], [0.137, 1.128, 2.328], [6.413, 0.819, 7.471], [11.172, 3.348, 4.699], [5.46, 7.349, 6.623], [6.623, 3.958, 1.29], [1.266, 3.585, 2.248], [9.195, 10.692, 2.63], [5.44, 2.722, 9.985], [0.053, 2.788, 10.908]], "B": [[10.927, 0.344, 9.295], [7.246, 6.554, 4.312], [6.686, 1.312, 0.445], [7.86, 2.751, 8.983]], "Ba": [[8.483, 10.018, 10.421], [4.577, 10.158, 3.665], [11.431, 8.524, 8.027]], "O": [[8.952, 9.258, 7.797], [10.39, 4.131, 10.911], [1.327, 3.5, 9.931], [6.528, 5.546, 0.745], [0.666, 5.165, 2.059], [6.395, 2.644, 0.049], [1.728, 8.057, 6.377], [9.896, 4.018, 3.758], [2.906, 8.557, 10.565], [0.439, 8.158, 2.003], [9.634, 6.215, 2.178], [7.431, 10.292, 3.013], [7.78, 1.068, 1.155], [4.441, 1.82, 4.259], [6.733, 1.908, 8.94], [0.911, 9.847, 0.073], [8.081, 3.877, 5.71], [7.676, 1.309, 6.427], [10.06, 2.313, 5.854], [10.87, 1.345, 10.237], [2.681, 7.993, 3.839], [9.551, 9.746, 4.111], [3.032, 3.205, 5.936], [4.035, 1.968, 10.609], [4.656, 6.236, 7.639], [8.326, 3.736, 1.84], [2.939, 3.366, 2.557], [0.547, 2.381, 3.527], [4.091, 1.128, 1.761], [3.643, 6.067, 10.125], [5.529, 3.737, 5.951], [10.924, 6.762, 11.312], [0.629, 10.956, 2.386], [5.827, 0.315, 0.04], [7.705, 7.891, 11.38], [3.244, 11.12, 11.193], [6.315, 6.176, 9.791], [7.27, 9.868, 5.666], [4.969, 4.052, 9.061], [0.036, 5.686, 9.041], [7.506, 7.84, 4.07], [4.881, 1.331, 6.804], [0.785, 4.434, 5.371], [9.98, 9.89, 1.274], [9.049, 6.066, 9.536], [7.626, 5.481, 3.596], [5.574, 3.306, 2.459], [2.076, 4.853, 7.668], [8.994, 2.549, 8.315], [7.992, 1.889, 3.953], [3.008, 5.874, 5.39], [6.48, 6.187, 5.469], [7.26, 5.233, 7.622], [3.004, 9.366, 1.603], [10.94, 0.781, 7.91], [7.655, 3.872, 9.748], [4.359, 8.186, 5.61], [9.905, 0.864, 2.49], [11.386, 3.433, 7.743], [6.751, 10.756, 8.083], [6.583, 8.193, 7.549], [2.723, 6.741, 1.024], [10.839, 10.553, 9.523], [0.583, 2.348, 1.059], [5.073, 7.637, 0.141]], "Si": [[7.666, 5.39, 9.157], [4.462, 2.496, 5.772], [4.235, 2.481, 2.75], [6.503, 6.921, 11.431], [10.471, 5.617, 10.298], [7.473, 9.508, 7.291], [7.987, 9.406, 4.293], [6.786, 4.676, 6.183], [8.369, 2.299, 5.423], [0.073, 9.726, 1.46], [2.225, 4.625, 6.055], [4.752, 5.612, 9.072], [4.218, 0.786, 0.15], [2.83, 7.526, 5.39], [3.55, 7.217, 11.253], [2.523, 9.754, 0.093], [10.384, 2.224, 7.541], [8.986, 4.948, 2.836], [0.907, 4.347, 8.648]]}}, "run_times": ["melt and quench on the learned potential PET-MAD-S 1.6 (with VASP's single points, to correct its pressure), 6 runs (98 to 103 atoms): 4,525 to 13,318 s each on 4 vCPUs (AMD EPYC, Intel Xeon).", "r²SCAN+rVV10 relaxation in VASP, 6 runs (98 to 103 atoms): 384 to 1,438 s each on 16 vCPUs (AMD EPYC).", "r²SCAN response to a field in VASP, 4 runs (98 to 103 atoms): 1,039 to 2,232 s each on 16 vCPUs (AMD EPYC, Intel Xeon).", "r²SCAN+rVV10 force constants in VASP, 4 runs (98 to 103 atoms): 396 to 700 s each on 16 vCPUs (AMD EPYC, Intel Xeon).", "r²SCAN+rVV10 elastic constants in VASP, 6 runs (98 to 103 atoms): 959 to 1,505 s each on 16 vCPUs (AMD EPYC, Intel Xeon).", "HSE06 levels in VASP, 4 runs (98 to 103 atoms): 133 to 305 s each on 16 vCPUs (AMD EPYC, Intel Xeon).", "r²SCAN optical spectrum in VASP, 4 runs (98 to 103 atoms): 507 to 949 s each on 16 vCPUs (AMD EPYC, Intel Xeon).", "r²SCAN response to a field in VASP (again, by damped steps, as the Born charges had missed their sum rule), 2 runs (98 to 103 atoms): 1,783 to 2,936 s each on 16 vCPUs (AMD EPYC, Intel Xeon)."]}